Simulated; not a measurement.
{"formula": "Ir4Si5", "space_group": "P2_1/m", "property": "electric field gradients and quadrupole couplings", "method": {"name": "r²SCAN", "program": "dft", "known_error": "These runs use's own PAW data, which differ from the ground state's."}, "notes": ["The gradients are for atoms at rest. Vzz is the tensor's principal value of largest size. A coupling is the size of eQVzz/h, for the isotope's tabulated quadrupole moment Q (Stone, IAEA, INDC(NDS)-0833, 2021). A site's number counts its element's sites in the structure's order.", "Spin–orbit coupling is left out, which can move the gradients at and beside Ir. In our tests it moved some heavy elements' by next to nothing, and Bi's in Bi₂Se₃ by over half."], "caution": "Some of these results are doubtful; see the notes after them.", "structure": {"cell": {"a": 5.912, "b": 3.622, "c": 12.376, "beta": 100.15}, "sites": [["Ir", "2e", 0.1043, 0.25, 0.2733], ["Ir", "2e", 0.2178, 0.25, 0.0489], ["Ir", "2e", 0.2948, 0.25, 0.7305], ["Ir", "2e", 0.2995, 0.25, 0.5008], ["Si", "2e", 0.0298, 0.25, 0.8583], ["Si", "2e", 0.4677, 0.25, 0.2246], ["Si", "2e", 0.4944, 0.25, 0.922], ["Si", "2e", 0.6438, 0.25, 0.6372], ["Si", "2e", 0.8917, 0.25, 0.4256]], "relaxed_in": "r²SCAN", "starting_structure": "a calculated one from the Materials Project"}, "values": {"sites": {"Ir1": {"Vzz_1e21_V_per_m2": 16.3, "asymmetry": 0.64, "Vzz_axis": "along b", "isotope": "191Ir", "quadrupole_coupling_size_MHz": 321, "highest_NQR_line_MHz": 171}, "Ir2": {"Vzz_1e21_V_per_m2": -20.4, "asymmetry": 0.56, "Vzz_axis": "at 25° to its shortest bond (to Si)", "isotope": "191Ir", "quadrupole_coupling_size_MHz": 402, "highest_NQR_line_MHz": 211}, "Ir3": {"Vzz_1e21_V_per_m2": 18.5, "asymmetry": 0.38, "Vzz_axis": "along b", "isotope": "191Ir", "quadrupole_coupling_size_MHz": 364, "highest_NQR_line_MHz": 186}, "Ir4": {"Vzz_1e21_V_per_m2": 19.1, "asymmetry": 0.82, "Vzz_axis": "along b", "isotope": "191Ir", "quadrupole_coupling_size_MHz": 378, "highest_NQR_line_MHz": 209}, "Si1": {"Vzz_1e21_V_per_m2": -5.01, "asymmetry": 0.66}, "Si2": {"Vzz_1e21_V_per_m2": 5.39, "asymmetry": 0.81}, "Si3": {"Vzz_1e21_V_per_m2": 2.07, "asymmetry": 0.51}, "Si4": {"Vzz_1e21_V_per_m2": -3.11, "asymmetry": 0.77}, "Si5": {"Vzz_1e21_V_per_m2": -3.22, "asymmetry": 0.8}}}, "ground_state": {"method": "r²SCAN", "program": "dft", "energy_above_hull_meV_per_atom": 0, "magnetic_order": "none"}, "notes_on_the_results": {"notes": ["By Löwdin's projections in the DFT code, Ir2's d orbitals hold 8.11 electrons, and dxy + dx²−y² − (dxz + dyz)/2 − dz² is +0.03, with z along the axis of Vzz; Ir3's d orbitals hold 8.11 electrons, and dxy + dx²−y² − (dxz + dyz)/2 − dz² is −0.04, with z along the axis of Vzz; Ir4's d orbitals hold 8.14 electrons, and dxy + dx²−y² − (dxz + dyz)/2 − dz² is −0.03, with z along the axis of Vzz. These counts move charge from anions to cations, so they compare only between sites with like neighbours, and to about 0.03 electron. A positive imbalance makes Vzz more positive, but uneven p orbitals, which aren't counted, often outweigh it.", "The gradient at Ir1, Ir2, Ir3 and Ir4 is less sure than the known error says.", "At Si1, Si2, Si3, Si4 and Si5, a coarser mesh of k-points may change the gradient by up to a quarter, or by 0.04 × 10²¹ V/m² where it is small.", "Where the asymmetry is near 1, Vzz's sign and axis say little.", "The remaining notes are on the crystal's structure and ground state.", "Learned potentials relaxed some other structures of this formula and put them higher, and DFT didn't calculate them, so one may still be lower."]}, "run_times": {"this_property": ["r²SCAN single point with electric field gradients (18 atoms, 768 k-points): 44 s on 16 vCPUs (Intel Xeon).", "r²SCAN single point with electric field gradients on a coarser k-mesh as a check (18 atoms, 336 k-points): 75 s on 4 vCPUs (Intel Xeon).", "r²SCAN single point (18 atoms, 336 k-points): 17 s on 16 vCPUs (AMD EPYC).", "Together these used 21 vCPU-minutes."]}}